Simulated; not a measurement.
{"formula": "Ba2Mn2Bi2O", "space_group": "P6_3/mmc", "property": "band gap", "method": {"name": "HSE06, without phonons or spin–orbit coupling, but for the values that name the coupling", "program": "dft", "known_error": "In our tests on 44 magnetic insulators of 3d metals, HSE06 missed the measured gap, mostly an edge of absorption, by 0.7 eV on average, and was usually too wide."}, "notes": ["Whether the gap is direct is judged in the zone of the magnetic cell, which is twice as large as the crystal's primitive cell and folds its bands.", "That is with the moments along c, and is only an estimate, since a magnet's band edges may be other states in the two methods.", "The remaining notes are on the crystal's structure and ground state.", "r²SCAN+rVV10 can choose the wrong magnetic order, or give one to a crystal that really has none."], "caution": "The crystal's structure or ground state is in some doubt; see the notes after the results.", "structure": {"cell": {"a": 4.787, "c": 19.991}, "sites": [["Ba", "2a", 0, 0, 0], ["Ba", "2b", 0, 0, 0.25], ["Mn", "4f", "1/3", "2/3", 0.1522], ["Bi", "4f", "1/3", "2/3", 0.6137], ["O", "2c", "1/3", "2/3", 0.25]], "relaxed_in": "r²SCAN+rVV10", "starting_structure": "a measured one from the Crystallography Open Database"}, "values": {"band_gap_eV": 1.24, "gap_type": "indirect", "least_direct_gap_eV": 1.49, "band_gap_with_spin_orbit_eV": 1.0}, "ground_state": {"method": "r²SCAN+rVV10", "program": "dft", "energy_above_hull_meV_per_atom": 0, "band_gap_eV": 0.88, "band_gap_with_spin_orbit_eV": 0.64, "magnetic_order": "antiferromagnetic"}, "notes_on_the_results": {"notes": ["The gap with spin–orbit coupling is HSE06's, less the 0.24 eV that the coupling takes from the gap in r²SCAN+rVV10 on this structure.", "The remaining notes are on the crystal's structure and ground state.", "In its magnetic order, a distortion strains the crystal by up to 0.4% and shifts atoms by up to 0.02 Å, which is averaged out in the structure that is given.", "The ground state's band edges weren't searched for again with spin–orbit coupling, so its gap with that may be too wide."]}, "run_times": {"this_property": ["HSE06 single point with band energies (28 atoms, 8 k-points, bands at 6 k-points, spin-polarised): 75 s on 32 vCPUs (AMD EPYC).", "PBEsol+U single point (28 atoms, 6 k-points, spin-polarised): 16 s on 4 vCPUs (AMD EPYC).", "HSE06 single point (28 atoms, 8 k-points, spin-polarised): 4.7 min on 32 vCPUs (AMD EPYC).", "Together these used 3.2 vCPU-hours."]}}